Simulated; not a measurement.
{"formula": "Co2RuGa4", "space_group": "I4/mmm", "property": "relaxed structure and formation energy", "method": {"name": "r²SCAN", "program": "dft", "known_error": "On magnetic metals in our tests, it missed measured formation enthalpies by 0.08 eV per atom and volumes by 2% on average. Its competing phases and elements may have used any of our builds. Put on one zero, their energies agreed within 0.13 meV per atom in nine of ten, but about one magnetic run in fifty ended in another state."}, "notes": ["A learned potential took the relaxation's first steps, and DFT finished it. No distortion of lower symmetry was looked for, except any that an order of spins or orbitals brings, so the crystal may be unstable against one.", "The hull is built from a list of measured and predicted phases of these elements, in the same method. Most of those were relaxed by a learned potential and then loosely by DFT, which in a few left the potential's cell as it was.", "In our tests the cohesive energies of 22 transition metals missed by 0.4 eV per atom on average, and a compound carries its elements' errors in proportion.", "The states at the Fermi level are averaged over about 0.1 eV.", "The formation energy is relative to ferromagnetic fcc Co (lower in r²SCAN than its usual form), hcp Ru and α-Ga.", "Our list of phases has no other structure of this formula, so none was compared.", "r²SCAN puts the magnetic metals Cr, Fe and Co too low in energy beside many of their compounds, so one that has been made can seem unstable, most of all where that element is among its competing phases. In our tests, the formation energies of CoSb, Co₂P, Zr₂Co, HfCo₂, FeGe, FeSi and Cr₃Si lay about 0.1 to 0.2 eV per atom above measured ones, but those of Pt's alloys with Cr or Fe (CrPt₃, FePt, FePt₃ and Fe₃Pt) lay about as far below.", "r²SCAN can give a metal moments that are too large, or that the real one lacks, and can choose the wrong order."], "caution": "Some of these results are doubtful; see the notes after them.", "structure": {"cell": {"a": 5.74, "c": 5.818}, "sites": [["Co", "4c", 0, 0.5, 0], ["Ru", "2a", 0, 0, 0], ["Ga", "8f", 0.25, 0.25, 0.25]], "relaxed_in": "r²SCAN", "before_relaxation": {"source": "a calculated one from the Alexandria database", "space_group": "I4/mmm", "cell": {"a": 5.8, "c": 5.874}, "sites": [["Co", "4c", 0, 0.5, 0], ["Ru", "2a", 0, 0, 0], ["Ga", "8f", 0.25, 0.25, 0.25]]}}, "values": {"formation_energy_eV_per_atom": -0.212, "energy_above_hull_meV_per_atom": 84, "cohesive_energy_eV_per_atom": 4.08, "band_gap_eV": 0.0, "states_at_fermi_level_per_eV_per_atom": 0.25, "unenhanced_sommerfeld_coefficient_mJ_per_K2_per_mol_of_atoms": 0.59, "density_g_per_cm3": 8.63, "volume_Å3_per_atom": 13.69, "magnetic_order": "ferrimagnetic", "kind_of_order_is_decided_in_this_method": false, "net_moment_μB_per_formula_unit": 0.6, "dimensions_of_bonding": 3, "is_polar": false, "nearest_neighbours_Å": {"Co–Ga": 2.5, "Ru–Ga": 2.5}, "neighbours": {"Co": "8 Ga at 2.50 Å, 2 Ru at 2.87 Å and 2 Co at 2.91 Å [distorted cuboctahedron]", "Ru": "8 Ga at 2.50 Å and 4 Co at 2.87 Å [distorted cuboctahedron]", "Ga": "4 Co at 2.50 Å, 2 Ru at 2.50 Å and 6 Ga (4 at 2.87 and 2 at 2.91 Å)"}, "lowest_mixture_of_other_formulas": [{"formula": "CoGa", "space_group": "Pm-3m", "share_of_atoms": 0.571, "formation_energy_eV_per_atom": -0.189, "structure_is_from": "the Materials Project"}, {"formula": "RuGa2", "space_group": "Fddd", "share_of_atoms": 0.429, "formation_energy_eV_per_atom": -0.439, "structure_is_from": "the Materials Project"}], "energy_above_that_mixture_meV_per_atom": 84}, "notes_on_the_results": {"notes": ["The magnetic order is undecided, since the lowest states are too close to rank with confidence.", "Its electrons could fill whole bands, but these overlap the next by at least 1.97 eV."]}, "run_times": {"relaxation_and_ground_state": ["The learned potential PET-OMat, first guess at the structure, which DFT may not use (7 atoms): 13 s on 4 vCPUs (AMD EPYC).", "r²SCAN single point (7 atoms, 5×5×5 k-mesh, spin-polarised): 10 s on 4 vCPUs (AMD EPYC).", "r²SCAN relaxation, 2 runs (spin-polarised): 12 s (7 atoms, 8×8×8 k-mesh, 5 steps) and 59 s (14 atoms, 432 k-points, 4 steps) on 16 vCPUs (Intel Xeon).", "r²SCAN single point, 11 runs: from 4 s (7 atoms, 7×7×7 k-mesh, light settings) to 20 s (14 atoms, 180 k-points, spin-polarised, light settings) on 4 vCPUs (AMD EPYC), summing to 2.0 min.", "r²SCAN single point (14 atoms, 432 k-points, spin-polarised): 23 s on 16 vCPUs (AMD EPYC).", "r²SCAN single point with band energies (7 atoms, 864 k-points, bands at 215 k-points, spin-polarised): 14 s on 16 vCPUs (AMD EPYC).", "Together these used 39 vCPU-minutes."]}}